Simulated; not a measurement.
{"formula": "Co3O2F4", "space_group": "C2/m", "property": "relaxed structure and formation energy", "method": {"name": "r²SCAN+U (U = 2.3 eV on Co)", "program": "dft", "known_error": "On oxides and halides with a U in our tests, it missed measured formation enthalpies by 0.03 eV per atom and volumes by 1% on average. Its competing phases and elements may have used any of our builds. Put on one zero, their energies agreed within 0.13 meV per atom in nine of ten, but about one magnetic run in fifty ended in another state."}, "notes": ["A learned potential took the relaxation's first steps, and DFT finished it. No distortion of lower symmetry was looked for, except any that an order of spins or orbitals brings, so the crystal may be unstable against one.", "The hull is built from a list of measured and predicted phases of these elements, in the same method. Most of those were relaxed by a learned potential and then loosely by DFT, which in a few left the potential's cell as it was.", "The energies of the metals with a U, and of O₂, F₂ and Cl₂, each have a shift that is fitted to measured formation enthalpies.", "In our tests on fluorides of Cr and Co, the method favoured the metal's higher valence by about 0.2 eV per metal atom, which bears on the energy above the hull.", "A label such as Co1 counts that element's sites, in the structure's order.", "The formation energy is relative to Co's fitted energy, O₂'s fitted energy and F₂'s fitted energy.", "In our tests on five chlorides and bromides, the gap in r²SCAN with a U was up to 1.5 eV too narrow. We have tested no fluoride, whose gap may be several eV too narrow.", "r²SCAN+U can choose the wrong magnetic order, or give one to a crystal that really has none."], "caution": "Some of these results are doubtful; see the notes after them.", "values": {"formation_energy_eV_per_atom": -1.818, "energy_above_hull_meV_per_atom": 97, "band_gap_eV": 0.11, "gap_is_direct": false, "least_direct_gap_eV": 0.39, "density_g_per_cm3": 4.84, "volume_Å3_per_atom": 10.85, "magnetic_order": "ferrimagnetic", "kind_of_order_is_decided_in_this_method": false, "net_moment_μB_per_formula_unit": 1.0, "dimensions_of_bonding": 3, "is_polar": false, "nearest_neighbours_Å": {"Co–O": 1.73, "Co–F": 1.96}, "neighbours": {"Co1 and Co2": "2 O at 1.83 to 1.96 Å and 4 F at 2.07 to 2.09 Å [CoO₂F₄ octahedron, uneven bonds, angles 77 to 103°]", "Co3": "3 O (1 at 1.95, 1 at 1.96 and 1 at 1.97 Å) and 3 F (2 at 2.05 and 1 at 2.11 Å) [CoO₃F₃ octahedron, angles 76 to 104°]", "Co4": "1 O at 1.73 Å and 5 F (1 at 1.96, 2 at 2.03 and 2 at 2.04 Å) [CoOF₅ octahedron, uneven bonds, angles 80 to 98°]", "O1": "3 Co (1 at 1.73, 1 at 1.96 and 1 at 1.97 Å)", "O2": "3 Co (1 at 1.83, 1 at 1.95 and 1 at 1.96 Å)", "F1, F2 and F3": "3 Co at 1.96 to 2.11 Å"}, "shortest_distances_of_other_pairs_Å": {"Co–Co": 2.95}, "lowest_mixture_of_other_formulas": [{"formula": "CoF2", "space_group": "P4_2/mnm", "share_of_atoms": 0.667, "formation_energy_eV_per_atom": -2.363, "structure_is_from": "the Materials Project"}, {"formula": "Co3O4", "space_group": "Fd-3m", "share_of_atoms": 0.259, "formation_energy_eV_per_atom": -1.309, "structure_is_from": "the Materials Project"}, {"formula": "O2", "share_of_atoms": 0.074}], "energy_above_that_mixture_meV_per_atom": 97}, "structure": {"cell": {"a": 6.212, "b": 6.748, "c": 9.321, "beta": 89.95}, "sites": [["Co", "2a", 0, 0, 0], ["Co", "2d", 0, 0.5, 0.5], ["Co", "4i", -0.002, 0, 0.3418], ["Co", "4i", 0.4655, 0, 0.8333], ["O", "4i", 0.1867, 0, 0.8305], ["O", "4i", 0.2058, 0, 0.4994], ["F", "4g", 0, 0.3061, 0], ["F", "4i", 0.2193, 0, 0.1696], ["F", "8j", 0.0041, 0.3026, 0.3295]], "relaxed_in": "r²SCAN+U (U = 2.3 eV on Co)", "before_relaxation": {"source": "a calculated one from the Materials Project", "space_group": "C2/m", "cell": {"a": 6.429, "b": 6.951, "c": 9.231, "beta": 91.2}, "sites": [["Co", "2a", 0, 0, 0], ["Co", "2d", 0, 0.5, 0.5], ["Co", "4i", 0.0016, 0, 0.3443], ["Co", "4i", 0.4656, 0, 0.831], ["O", "4i", 0.1831, 0, 0.8247], ["O", "4i", 0.1978, 0, 0.4933], ["F", "4g", 0, 0.3068, 0], ["F", "4i", 0.2193, 0, 0.1699], ["F", "8j", 0.005, 0.3066, 0.3322]]}}, "notes_on_the_results": {"notes": ["Through their 2 O and 4 F, Co1 and Co2 each share edges with 2 Co, and corners with 8 Co (Co–O/F–Co 125 to 131°). Through its 3 O and 3 F, Co3 shares edges with 2 Co, and corners with 8 Co (Co–O/F–Co 126 to 134°). Through its 1 O and 5 F, Co4 shares edges with 2 Co, and corners with 8 Co (Co–O/F–Co 125 to 134°).", "Another structure of this formula, one from the Materials Project in space group Pmn2_1, lies 18 meV per atom below the crystal. That structure has a formation energy of −1.836 eV per atom and 10.8 Å³ per atom, and is listed with 18 atoms in its primitive cell. On its own mesh of k-points, that structure's gap is 1.3 eV in r²SCAN+U (a full calculation may find another magnetic order, and a gap that differs by about 1 eV).", "Occupations of the d shells' natural orbitals, out of 1 for each spin, with U = 2.3 eV on Co: Co1, majority 1.00, 0.99 × 3, 0.94 and minority 1.00, 0.99, 0.15, 0.07, 0.04; Co2, majority 1.00 × 3, 0.99, 0.98 and minority 1.00, 0.35, 0.27, 0.21, 0.10; Co3, majority 1.00, 0.99 × 3, 0.96 and minority 1.00, 0.72, 0.19, 0.14, 0.06; Co4, majority 1.00 × 4, 0.99 and minority 1.00, 0.31, 0.29, 0.24, 0.11.", "The electrons with a U may settle in several states, and this is the lowest that a search found in this cell.", "The band gap runs from the top of the valence bands at the zone-boundary point k = (0.5, 0.5, 0) in the minority spin to the bottom of the conduction bands at the zone-boundary point k = (0, 1, 0) in the other. The least direct gap within one spin lies at the zone-boundary point k = (0, 1, 0). Here k is in the reciprocal axes of the conventional cell."]}, "run_times": {"relaxation_and_ground_state": ["The learned potential PET-OMat, first guess at the structure, which DFT may not use (18 atoms): 8 s on 4 vCPUs (AMD EPYC).", "r²SCAN+U single point, 25 runs (18 atoms): from 13 s (30 k-points, spin-polarised, light settings) to 61 s (50 k-points, spin-polarised) on 4 vCPUs (Intel Xeon), summing to 17 min.", "r²SCAN+U single point, 27 runs (spin-polarised): from 11 s (18 atoms, 100 k-points, light settings) to 1.7 min (36 atoms, 32 k-points, light settings) on 16 vCPUs (Intel Xeon), summing to 18 min.", "r²SCAN+U search for the lowest filling of the orbitals, 3 runs (18 atoms, 16 k-points, spin-polarised, light settings): 23 s to 16 min each on 4 vCPUs (Intel Xeon), summing to 26 min.", "r²SCAN+U relaxation, 6 runs (spin-polarised): from 43 s (18 atoms, 100 k-points, 6 steps) to 3.0 min (36 atoms, 60 k-points, 6 steps) on 16 vCPUs (Intel Xeon), summing to 8.3 min.", "r²SCAN+U single point, 4 runs (18 atoms, 64 k-points, spin-polarised, light settings): 84 s to 3.0 min each on 4 vCPUs (Intel Xeon), summing to 7.9 min.", "r²SCAN+U single point, 3 runs (spin-polarised, light settings): from 18 s (18 atoms, 100 k-points) to 1.7 min (36 atoms, 36 k-points) on 16 vCPUs (Intel Xeon), summing to 3.4 min.", "r²SCAN+U single point with band energies, 2 runs (18 atoms, 192 k-points, spin-polarised): 19 s (bands at 12 k-points) and 34 s (bands at 165 k-points) on 16 vCPUs (Intel Xeon).", "Together these used 12 vCPU-hours."]}}